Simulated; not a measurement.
{"formula": "Mg3Ni2Pd", "space_group": "P4/mmm", "property": "Bader charges", "method": {"name": "r²SCAN, with Bader's analysis of the density", "program": "our DFT code", "known_error": "In our tests on over 100 crystals, our DFT code's and VASP's mean charges of an element differed by 0.01 e in the median, and by about 0.3 e at most, in perchlorates, where our DFT code's match a calculation with all the electrons."}, "notes": ["A Bader charge is not an oxidation state: in a salt it's usually smaller, and in an alloy it also counts how the atoms share the space.", "Our own script averages the atoms' charges, and gives any maximum of the density on a bond between two like atoms of a non-metal or metalloid to those atoms.", "Electrons between the atoms, as in an electride, count as an atom's unless the density has a maximum there."], "caution": "The crystal's structure or ground state is in some doubt; see the notes after the results.", "values": {"mean_charges_e": {"Mg": 1.57, "Ni": -1.55, "Pd": -1.6}, "mean_basin_volumes_Å3": {"Mg": 5.4, "Ni": 22.5, "Pd": 25.2}}, "structure": {"cell": {"a": 3.063, "c": 9.211}, "sites": [["Mg", "1a", 0, 0, 0], ["Mg", "2g", 0, 0, 0.3235], ["Ni", "2h", 0.5, 0.5, 0.1599], ["Pd", "1d", 0.5, 0.5, 0.5]], "relaxed_in": "r²SCAN", "starting_structure": "a calculated one from the Alexandria database"}, "ground_state": {"method": "r²SCAN", "program": "our DFT code", "energy_above_hull_meV_per_atom": 54, "magnetic_order": "ferromagnetic"}, "notes_on_the_results": {"notes": ["The remaining notes are on the crystal's structure and ground state.", "DFT often gives a metal weak moments that the real one lacks, so this one's may not be real."]}, "run_times": {"this_property": ["Our DFT code, r²SCAN single point with Bader charges (6 atoms, 1,024 k-points, spin-polarised): 59 s on 4 vCPUs (AMD EPYC)."]}}